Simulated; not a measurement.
{"series": "Responses to fields and strains: AlN with 4 Mg on cation sites and 4 X on cation sites, in a cell of 48 formula units, as a film at -3% strain", "what_changes": "the element X", "about": "These values are gathered from the members' own records, and the series may have further members that aren't given here. A pair of members is compared in the methods that have both. The methods disagree on it if two put it in opposite orders, each by more than any stated margin, and it's otherwise too close to tell if one is within that margin. Signs are counted likewise. A percentage is null where the mean size is within the margin. Agreement between methods doesn't show that they're right.", "quantities": [{"quantity": "the wurtzite phase's static permittivity along c", "methods_and_checks": ["DFT, for one domain at 0 K, from structures that the learned potential PET-MAD proposed. Each functional has its own relaxations. Against measurements, the static permittivity of stress-free cells in r²SCAN+rVV10 had errors of −35 to +15% (9 values) in AlN and its alloys."], "members": [{"member": "Ti", "r²SCAN+rVV10": 10.03, "r²SCAN": 10.07, "PBEsol": 10.76, "LDA": 10.51}, {"member": "Zr", "r²SCAN+rVV10": 10.3, "r²SCAN": 10.35, "PBEsol": 11.03, "LDA": 10.77}, {"member": "Hf", "r²SCAN+rVV10": 9.95, "r²SCAN": 9.99, "PBEsol": 10.65, "LDA": 10.4}, {"member": "Si", "r²SCAN+rVV10": 8.84, "r²SCAN": 8.87, "PBEsol": 9.45, "LDA": 9.2}], "agreement": {"margin": 0.05, "all methods": {"on_each_member's_sign": {"agree": 4, "disagree": 0}, "on_each_pair's_order": {"agree": 6, "disagree": 0}}, "r²SCAN against r²SCAN+rVV10": {"on_each_member's_sign": {"agree": 4, "disagree": 0}, "on_each_pair's_order": {"agree": 6, "disagree": 0}, "mean_difference": 0.04, "mean_absolute_difference_as_percent_of_the_mean_size": 0.4, "mean_absolute_difference_in_changes_between_members_as_percent_of_their_mean_size": 1.3}, "PBEsol against r²SCAN+rVV10": {"on_each_member's_sign": {"agree": 4, "disagree": 0}, "on_each_pair's_order": {"agree": 6, "disagree": 0}, "mean_difference": 0.692, "mean_absolute_difference_as_percent_of_the_mean_size": 7.1, "mean_absolute_difference_in_changes_between_members_as_percent_of_their_mean_size": 8.7}, "LDA against r²SCAN+rVV10": {"on_each_member's_sign": {"agree": 4, "disagree": 0}, "on_each_pair's_order": {"agree": 6, "disagree": 0}, "mean_difference": 0.44, "mean_absolute_difference_as_percent_of_the_mean_size": 4.5, "mean_absolute_difference_in_changes_between_members_as_percent_of_their_mean_size": 8.5}}}, {"quantity": "the wurtzite phase's e33, in C/m²", "methods_and_checks": ["DFT, for one domain at 0 K, from structures that the learned potential PET-MAD proposed. Each functional has its own relaxations. Against measurements, the constants e of stress-free cells in r²SCAN+rVV10 had errors of −13 to +24% (14 values) in AlN and its alloys."], "members": [{"member": "Ti", "r²SCAN+rVV10": 1.18, "r²SCAN": 1.13, "PBEsol": 1.24, "LDA": 1.32}, {"member": "Zr", "r²SCAN+rVV10": 1.29, "r²SCAN": 1.25, "PBEsol": 1.36, "LDA": 1.43}, {"member": "Hf", "r²SCAN+rVV10": 1.29, "r²SCAN": 1.24, "PBEsol": 1.35, "LDA": 1.42}, {"member": "Si", "r²SCAN+rVV10": 0.98, "r²SCAN": 0.94, "PBEsol": 1.04, "LDA": 1.11}], "agreement": {"margin": 0.015, "all methods": {"on_each_member's_sign": {"agree": 4, "disagree": 0}, "on_each_pair's_order": {"agree": 5, "disagree": 0, "too_close_to_tell": 1}}, "r²SCAN against r²SCAN+rVV10": {"on_each_member's_sign": {"agree": 4, "disagree": 0}, "on_each_pair's_order": {"agree": 5, "disagree": 0, "too_close_to_tell": 1}, "mean_difference": -0.045, "mean_absolute_difference_as_percent_of_the_mean_size": 3.8, "mean_absolute_difference_in_changes_between_members_as_percent_of_their_mean_size": 3.8}, "PBEsol against r²SCAN+rVV10": {"on_each_member's_sign": {"agree": 4, "disagree": 0}, "on_each_pair's_order": {"agree": 5, "disagree": 0, "too_close_to_tell": 1}, "mean_difference": 0.0625, "mean_absolute_difference_as_percent_of_the_mean_size": 5.3, "mean_absolute_difference_in_changes_between_members_as_percent_of_their_mean_size": 2.9}, "LDA against r²SCAN+rVV10": {"on_each_member's_sign": {"agree": 4, "disagree": 0}, "on_each_pair's_order": {"agree": 5, "disagree": 0, "too_close_to_tell": 1}, "mean_difference": 0.135, "mean_absolute_difference_as_percent_of_the_mean_size": 11.4, "mean_absolute_difference_in_changes_between_members_as_percent_of_their_mean_size": 3.8}}}, {"quantity": "the wurtzite phase's d33 with its plane clamped, in pm/V", "methods_and_checks": ["DFT, for one domain at 0 K, from structures that the learned potential PET-MAD proposed. Each functional has its own relaxations. Against measurements, the constants d of stress-free cells in r²SCAN+rVV10 had errors of −22 to +28% (9 values) in AlN and its alloys."], "members": [{"member": "Ti", "r²SCAN+rVV10": 2.96, "r²SCAN": 2.84, "PBEsol": 3.36, "LDA": 3.41}, {"member": "Zr", "r²SCAN+rVV10": 3.36, "r²SCAN": 3.25, "PBEsol": 3.81, "LDA": 3.84}, {"member": "Hf", "r²SCAN+rVV10": 3.34, "r²SCAN": 3.23, "PBEsol": 3.77, "LDA": 3.78}, {"member": "Si", "r²SCAN+rVV10": 2.19, "r²SCAN": 2.1, "PBEsol": 2.5, "LDA": 2.53}], "agreement": {"margin": 0.05, "all methods": {"on_each_member's_sign": {"agree": 4, "disagree": 0}, "on_each_pair's_order": {"agree": 5, "disagree": 0, "too_close_to_tell": 1}}, "r²SCAN against r²SCAN+rVV10": {"on_each_member's_sign": {"agree": 4, "disagree": 0}, "on_each_pair's_order": {"agree": 5, "disagree": 0, "too_close_to_tell": 1}, "mean_difference": -0.107, "mean_absolute_difference_as_percent_of_the_mean_size": 3.6, "mean_absolute_difference_in_changes_between_members_as_percent_of_their_mean_size": 2.3}, "PBEsol against r²SCAN+rVV10": {"on_each_member's_sign": {"agree": 4, "disagree": 0}, "on_each_pair's_order": {"agree": 5, "disagree": 0, "too_close_to_tell": 1}, "mean_difference": 0.398, "mean_absolute_difference_as_percent_of_the_mean_size": 13.4, "mean_absolute_difference_in_changes_between_members_as_percent_of_their_mean_size": 11.6}, "LDA against r²SCAN+rVV10": {"on_each_member's_sign": {"agree": 4, "disagree": 0}, "on_each_pair's_order": {"agree": 5, "disagree": 0, "too_close_to_tell": 1}, "mean_difference": 0.427, "mean_absolute_difference_as_percent_of_the_mean_size": 14.4, "mean_absolute_difference_in_changes_between_members_as_percent_of_their_mean_size": 11.1}}}, {"quantity": "the wurtzite phase's thickness coupling kt², in %", "methods_and_checks": ["DFT, for one domain at 0 K, from structures that the learned potential PET-MAD proposed. Each functional has its own relaxations. Against measurements, the coupling of stress-free cells in r²SCAN+rVV10 had errors of −4 to +94% (7 values) in AlN and its alloys."], "members": [{"member": "Ti", "r²SCAN+rVV10": 3.8, "r²SCAN": 3.5, "PBEsol": 4.2, "LDA": 4.6}, {"member": "Zr", "r²SCAN+rVV10": 4.6, "r²SCAN": 4.2, "PBEsol": 5.0, "LDA": 5.5}, {"member": "Hf", "r²SCAN+rVV10": 4.7, "r²SCAN": 4.3, "PBEsol": 5.1, "LDA": 5.5}, {"member": "Si", "r²SCAN+rVV10": 2.7, "r²SCAN": 2.5, "PBEsol": 3.0, "LDA": 3.3}], "agreement": {"margin": 0.15, "all methods": {"on_each_member's_sign": {"agree": 4, "disagree": 0}, "on_each_pair's_order": {"agree": 5, "disagree": 0, "too_close_to_tell": 1}}, "r²SCAN against r²SCAN+rVV10": {"on_each_member's_sign": {"agree": 4, "disagree": 0}, "on_each_pair's_order": {"agree": 5, "disagree": 0, "too_close_to_tell": 1}, "mean_difference": -0.325, "mean_absolute_difference_as_percent_of_the_mean_size": 8.2, "mean_absolute_difference_in_changes_between_members_as_percent_of_their_mean_size": 10.3}, "PBEsol against r²SCAN+rVV10": {"on_each_member's_sign": {"agree": 4, "disagree": 0}, "on_each_pair's_order": {"agree": 5, "disagree": 0, "too_close_to_tell": 1}, "mean_difference": 0.375, "mean_absolute_difference_as_percent_of_the_mean_size": 9.5, "mean_absolute_difference_in_changes_between_members_as_percent_of_their_mean_size": 4.4}, "LDA against r²SCAN+rVV10": {"on_each_member's_sign": {"agree": 4, "disagree": 0}, "on_each_pair's_order": {"agree": 5, "disagree": 0, "too_close_to_tell": 1}, "mean_difference": 0.775, "mean_absolute_difference_as_percent_of_the_mean_size": 19.6, "mean_absolute_difference_in_changes_between_members_as_percent_of_their_mean_size": 13.2}}}, {"quantity": "the wurtzite phase's C33, in GPa", "methods_and_checks": ["DFT, for one domain at 0 K, from structures that the learned potential PET-MAD proposed. Each functional has its own relaxations. Against measurements, the stiffness of stress-free cells in r²SCAN+rVV10 had errors of −16 to +14% (19 values) in AlN and its alloys."], "members": [{"member": "Ti", "r²SCAN+rVV10": 399.0, "r²SCAN": 397.0, "PBEsol": 369.0, "LDA": 386.0}, {"member": "Zr", "r²SCAN+rVV10": 385.0, "r²SCAN": 384.0, "PBEsol": 357.0, "LDA": 373.0}, {"member": "Hf", "r²SCAN+rVV10": 387.0, "r²SCAN": 385.0, "PBEsol": 359.0, "LDA": 376.0}, {"member": "Si", "r²SCAN+rVV10": 449.0, "r²SCAN": 446.0, "PBEsol": 417.0, "LDA": 438.0}], "agreement": {"margin": 1.5, "all methods": {"on_each_member's_sign": {"agree": 4, "disagree": 0}, "on_each_pair's_order": {"agree": 5, "disagree": 0, "too_close_to_tell": 1}}, "r²SCAN against r²SCAN+rVV10": {"on_each_member's_sign": {"agree": 4, "disagree": 0}, "on_each_pair's_order": {"agree": 5, "disagree": 0, "too_close_to_tell": 1}, "mean_difference": -2.0, "mean_absolute_difference_as_percent_of_the_mean_size": 0.5, "mean_absolute_difference_in_changes_between_members_as_percent_of_their_mean_size": 2.9}, "PBEsol against r²SCAN+rVV10": {"on_each_member's_sign": {"agree": 4, "disagree": 0}, "on_each_pair's_order": {"agree": 6, "disagree": 0}, "mean_difference": -29.5, "mean_absolute_difference_as_percent_of_the_mean_size": 7.3, "mean_absolute_difference_in_changes_between_members_as_percent_of_their_mean_size": 6.9}, "LDA against r²SCAN+rVV10": {"on_each_member's_sign": {"agree": 4, "disagree": 0}, "on_each_pair's_order": {"agree": 6, "disagree": 0}, "mean_difference": -11.8, "mean_absolute_difference_as_percent_of_the_mean_size": 2.9, "mean_absolute_difference_in_changes_between_members_as_percent_of_their_mean_size": 3.4}}}]}